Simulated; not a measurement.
{"formula": "MgPdF4", "space_group": "Cmmm", "property": "orbital make-up of the electronic states", "method": {"name": "r²SCAN, with Löwdin's projections of the states", "program": "our DFT code", "known_error": "In our tests on 61 crystals, our DFT code and VASP agreed within 0.05 eV on a centre and 1 point on a share nine times in ten, but another choice of orbitals often changes a share by 10 to 60% of itself, and typically moves a centre by 0.1 eV, or by 0.3 for an early metal's d and 0.7 for a metal's p."}, "notes": ["Our DFT code projects the states on free atoms' orbitals, made orthogonal by Löwdin's method, and our own script averages over energy, so counts and shares are approximate.", "A shell's centre is the mean energy of the middle 80% of its filled states, over all its element's atoms, and its marks are the means around their 10% and 90% points. Its count includes its share of the bonds, so a formally empty shell has one too.", "What a shell has below the lowest energy that is counted, as in the 2s bands of N, O and F, is left out, so its count can be short.", "Energies are from the valence-band top, and states are counted down to −12 eV. A shell may have gaps between its marks, so its centre is a mean and needn't be a level. Weight in a distant band can pull a mark far out, and the centre too.", "The shares of the highest filled and the lowest empty state are means over any states that are degenerate with them. Those within 0.3 eV can differ, since a flatter band nearby can outweigh that state.", "The rest of the states lies in shells that aren't named, such as most elements' outer s, or in no orbital, as between the atoms. Most metals' empty p shells aren't projected on, so their neighbours' counts and shares take in part of that weight.", "The remaining notes are on the crystal's structure and ground state.", "r²SCAN can choose the wrong magnetic order, or give one to a crystal that really has none."], "caution": "The crystal's structure or ground state is in some doubt; see the notes after the results.", "structure": {"cell": {"a": 6.847, "b": 6.899, "c": 3.179}, "sites": [["Mg", "2a", 0, 0, 0], ["Pd", "2c", 0.5, 0, 0.5], ["F", "4h", 0.1827, 0, 0.5], ["F", "4i", 0, 0.2855, 0]], "relaxed_in": "r²SCAN", "starting_structure": "a calculated one from the Alexandria database"}, "values": {"filled_shells": {"Pd 4d": {"electrons_per_atom": 8.3, "centre_eV": -1.58, "lower_mark_eV": -5.1, "upper_mark_eV": -0.3}, "F 2p": {"electrons_per_atom": 5.7, "centre_eV": -3.86, "lower_mark_eV": -5.4, "upper_mark_eV": -2.0}}, "shares_within_0.3_eV_of_the_valence_band_top_percent": {"Pd 4d": 59, "F 2p": 39, "the rest": 3}, "shares_within_0.3_eV_of_the_conduction_band_bottom_percent": {"Pd 4d": 77, "F 2p": 18, "the rest": 4}, "shares_of_the_highest_filled_state_percent": {"Pd 4d": 56, "F 2p": 42, "the rest": 2}, "shares_of_the_lowest_empty_state_percent": {"Pd 4d": 77, "F 2p": 16, "the rest": 6}}, "ground_state": {"method": "r²SCAN", "program": "our DFT code", "energy_above_hull_meV_per_atom": 34, "magnetic_order": "antiferromagnetic"}, "notes_on_the_results": {"notes": ["The remaining notes are on the crystal's structure and ground state.", "Without a U, the gap in r²SCAN of a compound with moments on an open d shell can be several times too narrow."]}, "run_times": {"this_property": ["Our DFT code, r²SCAN single point with density of states (12 atoms, 120 k-points, 1,224-point k-mesh for the density of states, spin-polarised): 22 s on 16 vCPUs (AMD EPYC)."]}}